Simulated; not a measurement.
{"formula": "Sb", "space_group": "R-3m", "property": "the elastic constants, and the bulk, shear and Young's moduli", "method": {"name": "small strains, starting from the crystal as relaxed in LDA", "program": "our DFT code", "run_in": "LDA", "as_run": ["Our DFT code strained the relaxed crystal, in LDA."], "by_quantity": ["bulk modulus: LDA, Hill's mean"], "in_general": "The cell is strained slightly along each independent direction, its atoms are relaxed, and the elastic constants are read from the stresses, in the ground state's own method and magnetic order. The moduli are Hill's means for a dense polycrystal at 0 K. They say how a perfect crystal gives at first, and nothing of when it yields or breaks. Our DFT code, VASP or ABINIT gives the forces and stresses, and our own scripts fit the constants to them. Outside our DFT code they also relax the atoms, and they correct VASP's stress for its cutoff."}, "notes": ["Our DFT code strained the relaxed crystal, in LDA."], "caution": "Some of these results are doubtful; see the notes after them.", "values": {"bulk_modulus_in_GPa": 49, "shear_modulus_in_GPa": 33, "Young's_modulus_in_GPa": 81}, "structure": {"cell": {"a": 4.293, "c": 10.952}, "sites": [["Sb", "6c", 0, 0, 0.2361]], "relaxed_in": "LDA", "starting_structure": "a measured one from the Crystallography Open Database"}, "notes_on_the_results": {"notes": ["Elastic constants in GPa (atoms relaxed under strains of about 2%, x along a and y in the plane of a and b): C₁₁ = 111, C₁₂ = 27.0, C₁₃ = 30.0, C₃₃ = 58.7, C₄₄ = 45.5, C₁₄ = −25.7.", "A polycrystal, by Hill's mean: bulk modulus 48.5 GPa, shear modulus 33.0 GPa, Young's modulus 80.7 GPa, Poisson's ratio 0.22. The crystal is so anisotropic that the mean is only a rough guide, since Reuss's and Voigt's bounds put the shear modulus between 26.5 and 39.5 GPa."]}, "run_times": {"this_calculation": ["Our DFT code, LDA relaxation in a fixed cell for the elastic constants, 4 runs (2 atoms, 19×19×19 k-mesh): from 27 s (4 steps) to 55 s (5 steps) on 16 vCPUs (Intel Xeon), summing to 2.8 min."]}}